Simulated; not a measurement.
{"formula": "SrCoGa3", "space_group": "P6_3/mmc", "property": "plasma frequency and Fermi velocity", "method": {"name": "r²SCAN", "program": "The DFT code and BoltzTraP2 26.3.1", "known_error": "In our tests on 28 metals, its plasma frequencies missed the measured ones by 13% in the median and were mostly too high, most of all in the magnets Fe and FeSn, at 1.7 and 2.6 times the measured."}, "notes": ["BoltzTraP2 interpolated the bands from 308 irreducible k-points. The sums over the Fermi surface are at 300 K, without spin–orbit coupling. The plasma frequency is Drude's, unscreened. All electrons are taken to have one mean free path λ, which isn't calculated. Correlations that make electrons heavier are left out.", "These are the figures of the magnetic order that is given, and can change much with that order.", "The remaining notes are on the crystal's structure and ground state.", "r²SCAN puts the magnetic metals Cr, Fe and Co too low in energy beside many of their compounds, so one that has been made can seem unstable, most of all where that element is among its competing phases."], "caution": "Some of these results are doubtful; see the notes after them.", "values": {"plasma_frequency_eV": 1.33, "rms_fermi_velocity_1e5_m_per_s": 2.5, "resistivity_times_mean_free_path_1e-16_ohm_m2": 84.1, "lowest_plasma_frequency_eV": 1.28, "highest_plasma_frequency_eV": 1.41, "resistivity_times_mean_free_path_along_best_axis_1e-16_ohm_m2": 61.8, "resistivity_times_mean_free_path_along_worst_axis_1e-16_ohm_m2": 103, "spin_polarisation_of_current_percent": -9}, "structure": {"cell": {"a": 6.45, "c": 10.614}, "sites": [["Sr", "2a", 0, 0, 0], ["Sr", "2c", "1/3", "2/3", 0.25], ["Co", "4f", "1/3", "2/3", 0.6209], ["Ga", "6g", 0.5, 0, 0], ["Ga", "6h", 0.8477, 0.6954, 0.25]], "relaxed_in": "r²SCAN", "starting_structure": "a calculated one from the Alexandria database"}, "ground_state": {"method": "r²SCAN", "program": "dft", "energy_above_hull_meV_per_atom": 96, "magnetic_order": "ferromagnetic", "kind_of_order_is_decided_in_this_method": false}, "notes_on_the_results": {"notes": ["The plasma frequency is 1.28 eV in the ab plane and 1.41 along c, with a root mean square of 1.33.", "The resistivity times λ is 103 × 10⁻¹⁶ Ω m² in the ab plane and 61.8 along c, with a harmonic mean of 84.1.", "The mean plasma frequency is 0.89 eV for the majority spin and 0.98 eV for the minority spin, which add in squares. In these sums the two spins have 0.15 and 0.06 states per eV and atom, with root-mean-square velocities of 1.98 and 3.49 × 10⁵ m/s. With one relaxation time, the current's spin polarisation is 9%, in favour of the minority spin.", "In this method it has few carriers, whose number rests on a slight overlap of the bands, so these figures are only rough.", "The remaining notes are on the crystal's structure and ground state.", "The magnetic order is undecided, since the lowest states are too close to rank with confidence. DFT often gives a metal weak moments that the real one lacks, so this one's may not be real."]}, "run_times": {"this_property": ["r²SCAN single point with band energies, 7 runs (20 atoms, 320 k-points, spin-polarised): from 46 s (bands at 24 k-points) to 4.2 min (bands at 320 k-points) on 16 vCPUs (Intel Xeon), summing to 16 min.", "BoltzTraP2, band interpolation and Boltzmann transport, 4 runs (20 atoms, 16 bands): from 4 s (24 irreducible k-points) to 4 s (308 irreducible k-points) on 4 vCPUs (AMD EPYC), summing to 16 s.", "Together these used 4.3 vCPU-hours."]}}